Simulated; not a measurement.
{"formula": "Y4C2TeS", "space_group": "P-6m2", "property": "optical response and colour of a metal", "method": {"name": "r²SCAN", "program": "dft", "known_error": "In our tests on 21 metals, its reflectance near 633 nm missed the measured one by 4 percentage points in the median, but by 19 to 28 in copper, TiN and AuAl₂, and in an earlier test by 38 in VN."}, "notes": ["The spectrum is that of independent particles, without local fields or spin–orbit coupling. The free electrons' damping isn't calculated, but taken as 0.1 eV. The transitions between bands are smeared by 0.1 eV, and their lifetimes, which would smooth peaks and dips, are left out.", "A reflectance is a flat surface's at normal incidence, and the colour is that of its mirror reflection in daylight. They and ε are means over polarisations. The film is free-standing and has that mean ε, and the sunlight is AM1.5G. The sphere is far smaller than the wavelength, and a value for a range is a mean over photon energy. The dip is the lowest clear local minimum from 390 to 750 nm, and its place is only rough.", "The lowest plasmon is taken as the first energy at which ε₁ rises through zero with an ε₂ under 2, or under 5 if that zero is sharp. The strongest peak of energy loss can lie far higher."], "structure": {"cell": {"a": 3.773, "c": 13.478}, "sites": [["Y", "2g", 0, 0, 0.3617], ["Y", "2h", "1/3", "2/3", 0.1651], ["C", "2i", "2/3", "1/3", 0.2622], ["Te", "1a", 0, 0, 0], ["S", "1d", "1/3", "2/3", 0.5]], "relaxed_in": "r²SCAN", "starting_structure": "a calculated one from the Open Quantum Materials Database"}, "values": {"unscreened_plasma_energy_of_free_electrons_eV": 1.57, "least_unscreened_plasma_energy_over_polarisations_eV": 0.55, "polarisation_of_plasmon_and_onset": "across c", "lowest_plasmon_eV": 0.55, "interband_onset_eV": null, "width_of_clear_window_above_plasmon_eV": 0.0, "reflectance_percent": {"450 nm": 31, "550 nm": 33, "633 nm": 32, "650 nm": 32}, "permittivity_at_633_nm": {"ε1": 8.9, "ε2": 6.1}, "dip_in_reflectance": {"wavelength_nm": 410, "reflectance_percent": 22}, "interband_ε2": {"0.5 eV": 2.2, "0.75 eV": 2.5, "1 eV": 5.0, "1.25 eV": 6.6, "1.5 eV": 6.6, "2 eV": 6.2, "3 eV": 4.4, "5 eV": 8.2}, "colour_CIELAB": {"L*": 64, "a*": -4, "b*": 3, "C*": 5}, "sunlight_absorbed_by_an_opaque_piece_percent": 68, "daylight_through_a_10_nm_film_percent": 46, "width_of_hyperbolic_range_eV": 0.16, "absorption_of_a_small_sphere_in_water_um2_per_um3": {"400 to 700 nm": 13, "700 to 1350 nm": 4.3}, "mean_interband_ε2_from_800_to_2500_nm": 4.6}, "ground_state": {"method": "r²SCAN", "program": "dft", "energy_above_hull_meV_per_atom": 23, "magnetic_order": "none"}, "notes_on_the_results": {"notes": ["The free electrons' plasma energy is 1.57 eV (1.9 across c and 0.6 along c). The plasmon is given for light polarised across c, where the crystal conducts best. With the transitions between bands, the lowest plasmon lies at 0.55 eV, where that polarisation's ε₁ rises through zero and ε₂, with the free electrons' part, is 3.1. With such a loss a zero counts only if its width is under a fifth of its energy, and this one's width is 0.09 eV, which depends on the assumed damping. By axis, the lowest plasmons are: 0.55 eV across c and none under 8 eV along c.", "Up to 8 eV, the mean ε₂ of the transitions between bands has local peaks of 10 at 2.5 eV, 10 at 4.7 eV and 8.3 at 6.9 eV. For light polarised across c, the ε₂ of the transitions between bands is already over 1 at 0.3 eV, the lowest energy that is looked at, so no onset is given. It is over 1 at the plasmon, so no clear window, in which it would stay under 1, opens there.", "At 633 nm, depending on the polarisation, it reflects 29% across c and 37% along c, a contrast of 7 points by the unrounded values.", "Between 0.5 and 5 eV, a small sphere of it in water absorbs with its most prominent peak at 0.52 eV, where its cross-section for each volume is 8.8 μm² per μm³ and ε is −2.3 + 4.0i for the polarisation that absorbs most. By 5 eV that cross-section has risen further, to 38. The sphere's plasmon needs ε₁ near −3.5 and a small ε₂.", "From 0.3 eV, the lowest energy that is looked at, to 0.46 eV the crystal is hyperbolic: ε₁ is negative for one polarisation and positive for another, and in both larger in size than ε₂. The loss matters least at 0.40 eV, where ε is −12 + 11i across c and 7.5 + 5.2i along c. Its upper end is set by the negative ε₁, and just beyond it ε is −6.2 + 6.3i across c."]}, "run_times": {"this_property": ["r²SCAN single point with independent-particle optics (8 atoms, 576 k-points, 106 bands, k·p interpolation between the k-points): 65 s on 4 vCPUs (AMD EPYC)."]}}